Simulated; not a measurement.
{"material": "Fm-3m VN(100) on P-3m1 PdTe₂(0001)", "family": "joints between two conductors", "design": {"substrate": "PdTe2", "film": "VN", "fit": 1}, "method": "One abrupt interface between two stoichiometric slabs in vacuum, at 0 K, with the film strained to the substrate. Indices are on the axes of each space group's standard setting. Each crystal was relaxed beforehand in r²SCAN+rVV10 in VASP. The learned potential PET-MAD ranked its faces and endings, and with D3 chose the arrangement, and but for magnetic metals and some other magnets set the film's thinning and inner displacements and each slab's far face, which DFT holds as they are. r²SCAN+rVV10 in our DFT code (PAW, 480 eV, dipole correction) relaxed up to 6 Å on each side of the interface, and the same atoms of each slab alone, for up to three pairs of endings. The values are those of the pair with the highest work of separation less the cost of its two cuts, which is the potential's less what the bare slabs gain in DFT.", "check_against_measurements": {"summary": "The works were compared with published values for 30 pairs. The 6 pairs of solid elements, whose values rest on estimated surface energies, were 0.27 J/m² off (root mean square), but the 24 of a metal on a carbide, nitride or boride, mostly measured as liquid drops and then raised by 28% (the median by which the solid metals' calculated surface energies exceed their liquids' measured surface tensions), were 1.3 J/m² too high on average, and their differences hardly beat predicting none (1.15 against 1.26 J/m²). The work functions of 41 faces, nearly all of elements, were 0.31 eV off, and 0.11 eV too low on average. Works between other compounds, and the distance, are unchecked. About a fifth of the library was added after this comparison: most of its magnets, ordered alloys and semimetals, every crystal of over 24 atoms, and those with Pr, Nd or a noble gas.", "properties": {"work of separation": {"bar": "missed, with an error in a change of 1.18 J/m², against a bar of 0.45 and 1.44 for predicting no change", "least_change_taken_as_resolved": "1.45 J/m²"}, "contact potential": {"bar": "missed, with an error in a change of 0.41 eV, against a bar of 0.30 and 0.82 for predicting no change", "least_change_taken_as_resolved": "0.45 eV"}}}, "warnings": ["VN is taken to have no magnetic order, and so has no spin here, whether or not r²SCAN would give it a moment.", "Nothing tests how far the two crystals would react in time, or whether this interface could be grown. Other faces, endings or oxygen contents can give very different values."], "substrate": {"formula": "PdTe2", "space_group": "P-3m1", "lattice_lengths_A": [4.056, 4.056, 5.169], "face": "(0001)", "cells_in_the_ending": 1, "outer_planes_before_relaxing": "Te, Pd at 1.4 Å, Te at 2.7 Å", "on_the_relaxed_bare_face": "each element's outermost atom lies at a depth of 0.0 Å for Te and 1.4 Å for Pd", "bare_work_function_eV": 4.88}, "film": {"formula": "VN", "space_group": "Fm-3m", "lattice_lengths_A": [4.099, 4.099, 4.099], "face": "(100)", "cells_in_the_ending": 1, "outer_planes_before_relaxing": "VN, VN at 2.0 Å", "on_the_relaxed_bare_face": "each element's outermost atom lies at a depth of 0.0 Å for N and 0.3 Å for V", "note": "The lattice lengths are the unstrained crystal's, and the bare levels the strained film's.", "bare_work_function_eV": 3.68}, "fit": "5 cells of VN(100) on 3 of PdTe₂(0001), with [001] along [11-20], in 42.7 Å² and 87 atoms; the film is strained by +2.8% and −1.1% in the plane and −0.2% along its normal", "values": {"work_of_separation_J_per_m2": 0.86, "shortest_distance_across_A": 2.84, "contact_potential_eV": -1.2}, "standard_errors": {}, "definitions": {"work_of_separation_J_per_m2": "The energy to part the interface into two relaxed slabs, with the film still strained.", "shortest_distance_across_A": "The shortest distance between an atom of the substrate and one of the film.", "contact_potential_eV": "The film's work function less the substrate's, on the bare faces that join."}, "search": ["the learned potential PET-MAD, with D3's dispersion, relaxed 32 placings, and has a work of separation of 1.05 J/m² for this one", "PdTe₂ ends, before relaxing and in one cell of its face, in Te, Pd at 1.4 Å, Te at 2.7 Å", "VN ends, before relaxing and in one cell of its face, in VN, VN at 2.0 Å"], "other_endings": [], "bonding": "shortest distance across 2.84 Å (V–Te, the film's atom first); contacts within 1.17 times their covalent radii and 0.7 Å of both atoms' shortest: V–Te 4.7 per nm² at 2.84–2.86 Å", "structure": {"cell_A": [[4.056, 0.0, 0.0], [-2.028, 10.537, 0.0], [0.0, 0.0, 40.32]], "symbols": "Te Pd Te Te Pd Te Te Pd Te Te Pd Te Te Pd Te Te Pd Te Te Pd Te Te Pd Te Te Pd Te V N V N V N V N V N V N V N V N V N V N V N V N V N V N V N V N V N V N V N V N V N V N V N V N V N V N V N V N V N V N", "substrate_atoms": 27, "positions_from_the_learned_potential_A": [[2.03, 1.17, 7.1], [2.03, 10.54, 8.47], [-0.0, 2.34, 9.81], [2.03, 1.17, 12.27], [0.0, 0.0, 13.64], [0.0, 2.34, 15.01], [2.03, 1.16, 17.35], [0.0, 0.0, 18.74], [0.0, 2.24, 20.15], [-0.0, 4.68, 7.1], [2.03, 3.51, 8.47], [2.02, 5.85, 9.81], [0.0, 4.68, 12.27], [2.03, 3.51, 13.64], [2.03, 5.85, 15.01], [-0.0, 4.67, 17.43], [2.03, 3.48, 18.79], [2.02, 5.86, 20.1], [2.03, 8.2, 7.1], [-0.0, 7.02, 8.47], [-0.0, 9.37, 9.81], [2.03, 8.2, 12.27], [0.0, 7.02, 13.64], [0.0, 9.37, 15.01], [2.03, 8.18, 17.38], [-0.0, 7.03, 18.76], [0.0, 9.47, 20.15], [2.06, 9.94, 32.98], [2.07, 7.83, 33.22], [0.04, 9.94, 31.18], [2.07, 9.94, 31.09], [2.06, 9.94, 29.06], [0.04, 9.94, 29.06], [-0.03, 10.3, 27.13], [2.03, 10.1, 27.0], [2.05, 10.0, 24.84], [0.02, 10.19, 24.96], [0.03, 9.83, 22.96], [2.05, 10.04, 22.87], [0.04, 3.61, 32.98], [0.04, 1.51, 33.22], [2.07, 3.62, 31.18], [0.04, 3.62, 31.09], [0.04, 3.62, 29.06], [2.06, 3.62, 29.06], [2.0, 3.89, 27.14], [0.0, 3.78, 27.03], [-0.06, 3.73, 24.94], [1.99, 3.77, 25.06], [2.12, 3.89, 23.12], [0.06, 3.93, 22.89], [2.06, 1.51, 32.98], [0.04, 9.94, 33.22], [0.04, 1.51, 31.18], [2.07, 1.51, 31.09], [2.06, 1.51, 29.06], [0.04, 1.51, 29.06], [0.06, 1.65, 27.09], [2.07, 1.74, 27.0], [2.1, 1.78, 24.8], [0.04, 1.65, 24.94], [0.02, 2.02, 22.96], [2.07, 1.82, 22.87], [0.04, 7.83, 32.98], [0.04, 5.73, 33.22], [2.07, 7.84, 31.18], [0.04, 7.84, 31.09], [0.04, 7.83, 29.06], [2.06, 7.83, 29.06], [2.0, 8.03, 27.12], [0.0, 8.07, 27.02], [0.04, 8.16, 24.93], [2.06, 7.95, 25.03], [2.06, 8.02, 23.12], [0.03, 7.88, 22.93], [2.06, 5.72, 32.98], [2.07, 3.62, 33.22], [0.04, 5.73, 31.18], [2.07, 5.73, 31.09], [2.06, 5.73, 29.06], [0.04, 5.73, 29.06], [0.12, 6.04, 27.15], [2.12, 5.92, 27.05], [2.13, 5.76, 25.01], [0.06, 5.91, 25.08], [0.0, 5.86, 23.18], [2.06, 5.93, 23.06]], "relaxed_positions_A": [[2.03, 1.17, 7.1], [2.03, 10.54, 8.47], [-0.0, 2.34, 9.81], [2.03, 1.17, 12.27], [0.0, 0.0, 13.64], [0.0, 2.34, 15.01], [2.0, 1.11, 17.35], [-0.02, -0.03, 18.76], [-0.03, 2.24, 20.15], [-0.0, 4.68, 7.1], [2.03, 3.51, 8.47], [2.02, 5.85, 9.81], [0.0, 4.68, 12.27], [2.03, 3.51, 13.64], [2.03, 5.85, 15.01], [-0.02, 4.62, 17.4], [2.01, 3.44, 18.78], [2.01, 5.78, 20.07], [2.03, 8.2, 7.1], [-0.0, 7.02, 8.47], [-0.0, 9.37, 9.81], [2.03, 8.2, 12.27], [0.0, 7.02, 13.64], [0.0, 9.37, 15.01], [2.01, 8.16, 17.37], [-0.02, 6.98, 18.76], [-0.03, 9.42, 20.15], [1.97, 10.02, 33.02], [1.97, 7.92, 33.25], [-0.06, 10.03, 31.21], [1.97, 10.03, 31.12], [1.97, 10.02, 29.09], [-0.06, 10.02, 29.09], [-0.06, 10.39, 27.19], [1.96, 10.25, 27.06], [1.95, 10.25, 24.88], [-0.08, 10.23, 25.02], [-0.06, 9.9, 22.98], [1.97, 10.11, 22.94], [-0.06, 3.7, 33.02], [-0.06, 1.59, 33.25], [1.97, 3.71, 31.21], [-0.06, 3.71, 31.12], [-0.06, 3.7, 29.09], [1.97, 3.7, 29.09], [1.98, 3.88, 27.11], [-0.06, 3.95, 27.06], [-0.07, 3.9, 24.99], [1.96, 3.82, 25.04], [1.97, 4.06, 23.14], [-0.06, 4.02, 22.89], [1.97, 1.59, 33.02], [-0.06, 10.02, 33.25], [-0.06, 1.6, 31.21], [1.97, 1.6, 31.12], [1.97, 1.59, 29.09], [-0.06, 1.59, 29.09], [-0.07, 1.91, 27.15], [1.96, 1.82, 27.02], [1.98, 1.63, 24.83], [-0.06, 1.79, 24.98], [-0.06, 2.12, 22.98], [1.97, 1.88, 22.93], [-0.06, 7.91, 33.02], [-0.06, 5.81, 33.25], [1.97, 7.92, 31.21], [-0.06, 7.92, 31.12], [-0.06, 7.92, 29.09], [1.97, 7.92, 29.09], [1.97, 8.16, 27.11], [-0.06, 8.21, 27.05], [-0.05, 8.29, 24.98], [1.97, 8.07, 25.05], [1.97, 7.99, 23.17], [-0.06, 7.96, 22.94], [1.97, 5.81, 33.02], [1.97, 3.7, 33.25], [-0.06, 5.81, 31.21], [1.97, 5.81, 31.12], [1.97, 5.81, 29.09], [-0.06, 5.81, 29.09], [-0.06, 6.2, 27.19], [1.96, 6.0, 27.09], [1.97, 5.88, 25.04], [-0.06, 6.02, 25.09], [-0.06, 5.97, 23.18], [1.96, 6.02, 22.98]], "largest_force_eV_per_A": 0.07}, "run_times": ["structure search with the learned potential PET-MAD and D3 (87 atoms): 148 s on 16 vCPUs (AMD EPYC).", "r²SCAN+rVV10 relaxation of a slab in our DFT code, 6 runs (27 to 87 atoms): 28 to 718 s each on 16 vCPUs (Intel Xeon).", "r²SCAN+rVV10 single point of a slab in our DFT code, 3 runs (27 to 87 atoms): 109 to 260 s each on 16 vCPUs (Intel Xeon)."]}